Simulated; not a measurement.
{"material": "amorphous SiO₂/largely crystalline HfO₂ with an oxide layer of 50% Po and 50% Th", "family": "dipole layers between amorphous silica and largely crystalline hafnia", "design": {"dopant": "Th", "codopant": "Po", "share": 50}, "added_cations_1e14_per_cm2": {"Po": 3.63, "Th": 3.63}, "method": "Learned potentials made this structure. NEP89 quenched the two films, and PET-MAD relaxed them, and then, with every mass set to 25 u, melted the middle of the stack at 5000 K, held it at 3200 K for 4.5 ps, cooled it to 1400 K in 9 ps and then to 100 K, and relaxed it. r²SCAN at 500 eV (PAW, Γ point, dipole correction) then relaxed it for up to 12 steps, towards 0.12 eV/Å. Atoms tagged 0 stayed where the potentials put them, and those tagged 2 moved as one body. The undoped stacks' and crystalline oxides' values were calculated beforehand in the DFT code, with the same PAW files. A threshold shift is the vacuum step of a blank, which is the same stack with a layer of HfO₂, less this stack's.", "check_against_measurements": "This method missed its check: for six elements, differences between mean shifts were 0.32 V off, where 0.25 was allowed and predicting no change gives 0.44. That supports a large change's direction, and not its size. The other quantities are unchecked. No measured shift was compared for Po. No measured shift was compared for Th.", "limits": "There is no silicon channel, gate metal or fixed charge, and the layer was put at the interface by hand. The potentials have no explicit long-range electrostatics. PET-MAD's energies favour large dipoles more than r²SCAN's do, so it probably exaggerates differences between layers. The slab's free faces can set its gap. The melt's height is fixed by an assumed volume for each oxide, which the added thickness mostly repeats.", "note": "This is one small glass. Its step scatters from glass to glass by 0.6 to 1.2 V, depending on the layer, so only the mean of many is a prediction. A state's shares are as the DFT code divides it among the atoms, and another division would give other shares.", "zero_of_the_shifts": "The blank only adds HfO₂ to HfO₂, which should shift nothing, yet its vacuum step lies 0.26 ± 0.05 V from that of the stack with no layer, for an unknown cause. So the zero of these shifts is unsure by about that much, and those from the blank were mostly more negative than the measured ones.", "threshold_shift_of_all_cells_V": {"mean": -0.834, "standard_error": 0.07, "cells": 127, "mean_from_the_stack_with_no_layer": -0.569}, "r2SCAN": {"vacuum_step_hafnia_less_silica_eV": -0.838, "slab_gap_eV": 3.016, "highest_filled_state_shares": {"O": 0.9, "Si": 0.01, "Hf": 0.01, "Po": 0.03, "Th": 0.04}, "lowest_empty_state_shares": {"O": 0.45, "Si": 0.04, "Hf": 0.0, "Po": 0.5, "Th": 0.01}, "threshold_shift_V": -0.558, "largest_force_left_eV_per_angstrom": 0.094, "dopants": {"Po": {"effective_coordination_number": 3.7, "oxygen_bond_angstrom": 2.099, "share_of_its_oxygens_on_Si": 0.36, "share_of_its_oxygens_on_Hf": 0.36}, "Th": {"effective_coordination_number": 5.94, "oxygen_bond_angstrom": 2.335, "share_of_its_oxygens_on_Si": 0.5, "share_of_its_oxygens_on_Hf": 0.41}}, "Si_O_Si_bridges": 38, "oxygens_on_one_Si": 20, "O_O_bonds": 0}, "structure_from_the_learned_potentials": {"cell_angstrom": [10.5, 10.5, 30.0], "elements": "O O Si O Si O O O O O Si Si O O O O O O O Si O O Si O O O O O Si O O O O Si O Si O Si O O Si O O O Si O O O Si O Si Si Si Si Si O O O O O O O O O Si Si Si Si O Si O Si O O O Hf O O O O O O O Hf Hf O O O O O Hf Hf O O O O O O Hf Hf O O Hf O Hf O O Hf Hf O Hf Hf O O Hf O Hf O O Hf O O O O O O Hf O Hf O O Hf O O O Hf O Hf Hf O O Hf Hf O Po Po O O O O O O O O O Th O O O Po Th O Th O O O Th Po", "tags": "111011001000011111000100110010101011101010011011010000000011000001111111212212121112222111212211112111111221122112221222212122221122111211222112111111111111111111111111", "positions_angstrom": [[10.313, 2.374, 13.078], [10.25, 4.684, 9.832], [1.255, 0.735, 9.507], [2.556, 7.418, 8.931], [8.729, 2.573, 12.743], [2.795, 2.013, 15.287], [2.048, 0.667, 8.104], [3.734, 3.728, 6.17], [1.276, 9.669, 10.052], [0.396, 8.59, 7.886], [4.088, 7.032, 8.58], [5.14, 9.681, 7.051], [4.251, 5.845, 7.493], [4.812, 0.844, 14.059], [3.878, 8.979, 11.271], [8.398, 4.134, 12.505], [0.295, 7.279, 10.202], [0.388, 5.607, 12.296], [7.866, 5.01, 7.781], [4.957, 4.532, 6.854], [5.914, 10.472, 8.253], [8.243, 10.465, 9.509], [1.022, 4.642, 8.744], [4.654, 8.32, 7.79], [8.43, 1.856, 11.269], [6.433, 8.989, 10.445], [7.579, 8.41, 8.082], [7.849, 2.363, 8.52], [7.705, 2.556, 15.629], [9.134, 9.117, 6.009], [9.273, 10.415, 14.614], [1.551, 3.405, 7.832], [7.106, 4.238, 10.153], [1.189, 8.236, 9.234], [1.041, 2.315, 17.374], [10.114, 5.984, 10.92], [5.862, 7.712, 12.503], [7.139, 3.821, 8.6], [6.056, 5.253, 12.277], [9.204, 5.132, 5.638], [5.184, 6.335, 13.162], [6.347, 9.361, 5.976], [3.873, 10.435, 6.378], [2.238, 4.657, 9.884], [5.214, 8.13, 11.052], [7.524, 7.031, 5.895], [1.745, 5.05, 18.485], [2.069, 1.673, 10.552], [2.306, 0.413, 6.52], [5.498, 6.083, 14.718], [7.704, 5.474, 6.232], [7.001, 9.549, 9.076], [0.225, 5.644, 6.026], [2.143, 3.384, 6.29], [7.676, 8.526, 6.456], [5.615, 3.677, 8.071], [6.231, 4.824, 5.826], [2.024, 1.841, 5.787], [4.927, 6.904, 9.968], [10.286, 1.44, 9.365], [0.423, 7.21, 5.57], [0.58, 5.734, 7.619], [1.295, 9.807, 5.854], [1.266, 4.502, 5.461], [0.193, 8.676, 6.294], [2.63, 5.035, 17.053], [7.448, 5.004, 11.522], [8.686, 1.493, 9.683], [8.502, 6.245, 11.17], [4.943, 10.093, 15.131], [8.523, 7.753, 14.893], [3.342, 1.522, 13.83], [9.21, 6.776, 22.704], [1.798, 7.548, 14.867], [7.46, 9.528, 24.478], [5.713, 8.24, 24.098], [3.978, 10.248, 20.789], [2.214, 4.256, 22.514], [9.466, 5.307, 18.763], [3.964, 1.846, 24.537], [0.299, 8.264, 20.596], [4.526, 0.033, 16.628], [0.38, 2.985, 20.584], [9.216, 2.997, 24.102], [0.462, 0.412, 23.004], [5.718, 4.248, 22.518], [0.466, 1.846, 24.531], [6.483, 9.514, 15.138], [5.381, 7.696, 19.602], [6.123, 5.107, 18.605], [9.211, 8.24, 24.097], [9.106, 9.367, 20.386], [3.957, 9.53, 24.472], [7.461, 7.088, 24.525], [7.492, 8.208, 20.843], [6.726, 3.823, 15.95], [6.755, 7.19, 17.184], [8.952, 7.902, 18.822], [7.462, 5.657, 22.998], [0.359, 6.896, 19.119], [7.44, 0.288, 20.818], [4.004, 4.925, 20.771], [7.505, 1.445, 18.872], [0.502, 5.538, 20.83], [2.106, 9.432, 20.348], [3.959, 7.09, 24.524], [3.962, 4.285, 24.47], [9.184, 4.08, 20.373], [0.469, 1.492, 19.197], [0.457, 9.531, 24.469], [3.96, 5.659, 22.998], [7.134, 6.846, 19.319], [6.697, 9.951, 18.526], [7.466, 1.844, 24.539], [3.962, 0.412, 23.01], [0.464, 4.287, 24.466], [5.817, 9.419, 20.384], [5.716, 9.498, 22.52], [2.212, 6.778, 22.7], [5.716, 2.994, 24.105], [2.215, 1.526, 22.716], [7.442, 5.422, 20.814], [5.712, 6.772, 22.708], [2.248, 7.863, 19.109], [2.209, 9.502, 22.514], [9.214, 4.251, 22.515], [2.215, 2.998, 24.1], [5.715, 1.523, 22.723], [5.599, 5.361, 16.545], [1.212, 10.007, 16.194], [9.212, 1.527, 22.718], [7.463, 0.409, 23.011], [3.577, 6.329, 16.822], [10.43, 8.305, 13.016], [3.356, 2.794, 12.768], [2.211, 8.242, 24.094], [7.537, 2.9, 20.456], [5.795, 3.981, 20.233], [0.461, 5.661, 22.992], [7.466, 4.284, 24.473], [9.206, 9.502, 22.518], [10.198, 4.073, 17.214], [2.141, 4.215, 20.409], [0.462, 7.091, 24.52], [7.694, 8.97, 16.758], [1.73, 3.411, 11.602], [7.748, 2.14, 14.005], [0.491, 0.236, 20.897], [3.919, 8.954, 14.641], [2.2, 0.42, 13.396], [3.904, 3.985, 17.043], [3.619, 6.519, 12.824], [9.318, 0.271, 18.888], [7.352, 1.439, 16.777], [9.287, 5.349, 16.046], [2.465, 8.565, 12.912], [2.672, 2.539, 19.574], [5.537, 2.296, 19.041], [9.226, 2.782, 18.629], [2.386, 8.365, 16.748], [10.484, 6.312, 14.625], [1.395, 4.743, 16.019], [0.552, 1.228, 15.158], [9.332, 2.789, 15.88], [0.636, 7.305, 17.106], [2.01, 0.143, 18.759], [3.547, 1.726, 17.672], [8.575, 9.067, 13.346]]}, "structure_after_r2SCAN": {"cell_angstrom": [10.5, 10.5, 30.0], "elements": "O O Si O Si O O O O O Si Si O O O O O O O Si O O Si O O O O O Si O O O O Si O Si O Si O O Si O O O Si O O O Si O Si Si Si Si Si O O O O O O O O O Si Si Si Si O Si O Si O O O Hf O O O O O O O Hf Hf O O O O O Hf Hf O O O O O O Hf Hf O O Hf O Hf O O Hf Hf O Hf Hf O O Hf O Hf O O Hf O O O O O O Hf O Hf O O Hf O O O Hf O Hf Hf O O Hf Hf O Po Po O O O O O O O O O Th O O O Po Th O Th O O O Th Po", "tags": "111011001000011111000100110010101011101010011011010000000011000001111111212212121112222111212211112111111221122112221222212122221122111211222112111111111111111111111111", "positions_angstrom": [[10.302, 2.371, 12.927], [10.206, 4.662, 9.771], [1.248, 0.736, 9.493], [2.556, 7.418, 8.931], [8.7, 2.542, 12.623], [2.726, 1.765, 15.093], [2.048, 0.667, 8.104], [3.734, 3.728, 6.17], [1.266, 9.666, 10.052], [0.396, 8.59, 7.886], [4.088, 7.032, 8.58], [5.14, 9.681, 7.051], [4.251, 5.845, 7.493], [4.744, 0.639, 13.848], [3.862, 8.973, 11.156], [8.41, 4.133, 12.484], [0.304, 7.253, 10.175], [0.398, 5.514, 12.184], [7.866, 5.01, 7.781], [4.957, 4.532, 6.854], [5.914, 10.472, 8.253], [8.264, 10.44, 9.48], [1.022, 4.642, 8.744], [4.654, 8.32, 7.79], [8.415, 1.863, 11.164], [6.449, 8.988, 10.451], [7.579, 8.41, 8.082], [7.849, 2.363, 8.52], [7.551, 2.346, 15.374], [9.134, 9.117, 6.009], [9.112, 10.298, 14.299], [1.551, 3.405, 7.832], [7.142, 4.229, 10.137], [1.189, 8.236, 9.234], [0.886, 2.033, 17.048], [10.097, 5.948, 10.851], [5.812, 7.654, 12.442], [7.139, 3.821, 8.6], [6.036, 5.199, 12.192], [9.204, 5.132, 5.638], [5.08, 6.261, 12.997], [6.347, 9.361, 5.976], [3.873, 10.435, 6.378], [2.209, 4.672, 9.89], [5.197, 8.123, 11.002], [7.524, 7.031, 5.895], [1.546, 4.749, 18.131], [2.01, 1.711, 10.522], [2.306, 0.413, 6.52], [5.301, 5.967, 14.547], [7.704, 5.474, 6.232], [7.001, 9.549, 9.076], [0.225, 5.644, 6.026], [2.143, 3.384, 6.29], [7.676, 8.526, 6.456], [5.615, 3.677, 8.071], [6.231, 4.824, 5.826], [2.024, 1.841, 5.787], [4.969, 6.884, 9.925], [10.283, 1.412, 9.287], [0.423, 7.21, 5.57], [0.58, 5.734, 7.619], [1.295, 9.807, 5.854], [1.266, 4.502, 5.461], [0.193, 8.676, 6.294], [2.47, 4.762, 16.723], [7.451, 4.994, 11.499], [8.695, 1.472, 9.616], [8.498, 6.249, 11.161], [4.831, 9.851, 14.877], [8.391, 7.592, 14.587], [3.295, 1.357, 13.623], [9.085, 6.457, 22.35], [1.755, 7.24, 14.546], [7.336, 9.21, 24.123], [5.588, 7.921, 23.743], [3.856, 9.931, 20.406], [2.09, 3.937, 22.16], [9.284, 5.059, 18.462], [3.84, 1.527, 24.182], [0.174, 7.973, 20.257], [4.372, -0.299, 16.383], [0.236, 2.702, 20.255], [9.092, 2.678, 23.748], [0.337, 0.093, 22.649], [5.594, 3.929, 22.163], [0.341, 1.527, 24.177], [6.364, 9.295, 14.894], [5.286, 7.372, 19.243], [6.017, 4.81, 18.3], [9.086, 7.922, 23.742], [8.99, 9.084, 20.035], [3.833, 9.211, 24.118], [7.337, 6.769, 24.17], [7.39, 7.902, 20.486], [6.559, 3.603, 15.665], [6.647, 6.93, 16.888], [8.843, 7.658, 18.45], [7.337, 5.338, 22.643], [0.226, 6.628, 18.777], [7.319, -0.02, 20.464], [3.863, 4.627, 20.418], [7.375, 1.179, 18.572], [0.377, 5.252, 20.478], [1.982, 9.134, 19.984], [3.835, 6.771, 24.169], [3.838, 3.966, 24.115], [9.039, 3.79, 20.048], [0.34, 1.215, 18.869], [0.333, 9.212, 24.114], [3.836, 5.34, 22.643], [7.065, 6.537, 18.981], [6.55, 9.679, 18.179], [7.342, 1.525, 24.184], [3.838, 0.093, 22.655], [0.339, 3.968, 24.111], [5.695, 9.088, 20.031], [5.591, 9.18, 22.165], [2.088, 6.459, 22.345], [5.592, 2.675, 23.75], [2.09, 1.207, 22.361], [7.314, 5.115, 20.487], [5.587, 6.453, 22.353], [2.116, 7.565, 18.763], [2.085, 9.183, 22.16], [9.09, 3.932, 22.16], [2.09, 2.679, 23.746], [5.591, 1.204, 22.368], [5.429, 5.124, 16.304], [1.076, 9.659, 15.732], [9.088, 1.208, 22.364], [7.339, 0.09, 22.656], [3.398, 6.074, 16.544], [10.327, 8.225, 12.781], [3.37, 2.71, 12.68], [2.086, 7.923, 23.739], [7.4, 2.599, 20.141], [5.661, 3.692, 19.926], [0.337, 5.342, 22.638], [7.342, 3.966, 24.118], [9.082, 9.182, 22.163], [10.058, 3.827, 16.927], [1.992, 3.928, 20.072], [0.338, 6.772, 24.165], [7.559, 8.724, 16.488], [1.758, 3.414, 11.599], [7.63, 2.013, 13.742], [0.364, -0.062, 20.533], [3.791, 8.742, 14.356], [2.132, 0.312, 13.115], [3.746, 3.725, 16.772], [3.558, 6.403, 12.503], [9.186, -0.011, 18.522], [7.175, 1.211, 16.488], [9.109, 5.088, 15.793], [2.318, 8.422, 12.669], [2.485, 2.231, 19.268], [5.385, 2.011, 18.749], [9.089, 2.512, 18.322], [2.265, 8.107, 16.395], [10.316, 6.173, 14.455], [1.251, 4.469, 15.668], [0.452, 1.009, 14.886], [9.178, 2.535, 15.626], [0.505, 7.047, 16.758], [1.865, -0.168, 18.376], [3.452, 1.441, 17.411], [8.463, 8.913, 13.073]]}, "run_times": ["melt and quench of 2 cells with the learned potential PET-MAD, 64 runs (168 atoms): 4,283 to 6,099 s each on 4 vCPUs (AMD EPYC).", "r²SCAN relaxation, 128 runs (168 atoms): 510 to 3,477 s each on 16 vCPUs (AMD EPYC, Intel Xeon).", "HSE06 single point, 4 runs (168 atoms): 760 to 1,526 s each on 16 vCPUs (AMD EPYC, Intel Xeon)."]}